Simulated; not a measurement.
{"formula": "MgZnO2", "space_group": "Pmc2_1", "property": "point defect", "of": {"defect": "interstitial Mg"}, "method": {"name": "r²SCAN supercell at one k-point, searched from several starting structures in PBEsol, corrected for its size, and set against HSE06's band edges, with the energies of the states that are stable or nearly so from a larger supercell of 160 atoms", "program": "VASP 6.6.1, with our DFT code for the band edges and the permittivity, and pydefect 0.10.1 for the correction", "known_error": "This sort of defect wasn't checked systematically, but donors' levels deeper than 0.1 eV were 0.4 eV from measured ones on average, and anion vacancies' 0.6 eV; formation energies were 0.5 eV off for Schottky and Frenkel pairs, nearly all in halides, and a like calculation of neutral oxygen vacancies was 0.8 eV off; those tests had no larger supercell."}, "notes": ["Charges from +2 to 0 were calculated, in a supercell of 64 atoms whose images lie 10.0 Å apart. There, at one mean-value k-point, away from Γ, VASP relaxed 13 defect structures with PBEsol, and then, with r²SCAN, the best at each charge that the defect held. A relaxation stops, often at its first step in the second functional, once it is predicted to gain under 4 meV more in the first or 8 meV in the second, and that gain is counted. One that runs out of steps may have up to 50 meV left. The size correction (after Kumagai and Oba) uses a static permittivity of 6.5 to 7.7 by axis.", "Only its likeliest places were calculated, so a lower one may have been missed. Only the nearest neighbours are listed, so longer bonds may be left out. HSE06 often makes so wide a gap too narrow, by a few tenths of an eV or, in the widest, by over 2 eV, so levels may lie further from one edge or both than is given, and one just inside the true gap may be missed. The edges' error also passes into the formation energies of charged states, and of those with a shallow or localised carrier.", "The remaining notes are on the crystal's structure and ground state.", "The gap in r²SCAN is typically 20 to 30% too narrow, by our tests."], "caution": "Some of these results are doubtful; see the notes after them.", "structure": {"cell": {"a": 3.265, "b": 5.614, "c": 5.153}, "sites": [["Mg", "2a", 0, 0.1706, 0], ["Zn", "2b", 0.5, 0.3329, 0.5002], ["O", "2a", 0, 0.1638, 0.6163], ["O", "2b", 0.5, 0.3324, 0.1146]], "relaxed_in": "r²SCAN", "starting_structure": "an ordered model of a disordered alloy, made by putting other elements into a structure from the Materials Project or the Crystallography Open Database and relaxing it with the learned potential PET-OMat"}, "values": {"host_band_gap_eV": 3.86, "stable_charges": [2, 1], "further_charges_may_be_stable": true, "transition_levels": [{"charges": "+2/+1", "above_valence_band_eV": null, "below_conduction_band_eV": null}], "formation_energy_with_fermi_level_at_valence_band_top_eV": {"+2": -2.43, "+1": null}, "formation_energy_with_fermi_level_in_mid_gap_eV": 1.43, "growth_for_these_energies": {"favours_the_defect": "most", "chemical_potentials_from_elements_at_0_K_eV": {"Mg": -2.67}, "in_equilibrium_with": ["the phases into which the crystal would decompose, in its place", "elemental Zn", "solid MgO from the Materials Project"]}, "opposite_growth": {"chemical_potentials_from_elements_at_0_K_eV": {"Mg": -4.85}, "in_equilibrium_with": ["the phases into which the crystal would decompose, in its place", "O₂ gas at 1000 K and 1 bar", "solid ZnO from the Materials Project"], "adds_to_formation_energy_eV": 2.17}}, "ground_state": {"method": "r²SCAN", "program": "our DFT code", "energy_above_hull_meV_per_atom": 51, "magnetic_order": "none"}, "notes_on_the_results": {"notes": ["Aligned by the mean electrostatic potential, HSE06's valence-band top lies 0.91 eV below r²SCAN's, and its conduction-band bottom 0.29 eV above r²SCAN's, whose gap is 2.66 eV with the supercell's settings. Unless it is said below, a deep level stays put while those edges move, so its depth changes by that edge's shift.", "With r²SCAN, VASP also relaxed the states that are stable or nearly so in a larger supercell, of 160 atoms whose images lie 13.1 Å apart, and corrected them likewise. That changed their energies by −0.05 eV at +2. The results include those changes, while the structures and any other state's energy are the first cell's. Counting from the valence-band top, the first cell alone gave (+2/+1) not settled; (+1/0) not settled.", "The level (+2/+1) isn't settled: at a charge of +1, no state was found that holds its electron, but with a calculated band mass of 0.3 free-electron masses that would be bound too tightly for a hydrogen-like model. It isn't known whether the defect can turn negative.", "At a charge of +2, it has 6 O at 2.04 to 2.21 Å, 1 Mg at 2.42 Å and 2 Zn at 2.42 Å.", "These energies put the crystal 51 meV per atom above its competing phases of other formulas, so it is taken as level with them, which narrows the chemical potentials' range or fixes them. From its element at 0 K, whatever else that would form, it costs 2.67 eV less.", "These further numbers aren't settled. With a calculated band mass of 0.3 free-electron masses, a hydrogen-like model would bind the electron at a charge of +1 by roughly 0.34 eV, though it doesn't hold for so tight an orbit.", "Whether a charge more negative than +1 is stable isn't known, since that turns on an energy that this method can't give.", "These numbers aren't settled, and are only for information. With the Fermi level at the valence-band top, the formation energy came out at 1.18 eV or less at a charge of +1 and 4.95 eV or less at 0. A bound isn't a run's energy, but that of the next charge with a weakly bound carrier added.", "O₂ is taken as no richer than at 1000 K and 1 bar, and all else is at 0 K. With the Fermi level less than 1.22 eV above the valence-band top its energy is below zero, so it would form until it had pushed the Fermi level back. No growth is in equilibrium with so unstable a crystal. Its own atoms' chemical potentials are on average 0.05 eV higher than those that are used, and one element's may be several times that, which would shift the formation energies, but not the levels.", "Another form of this crystal is 1 meV per atom lower, so this one may be unstable to a distortion that this supercell can't hold."]}, "run_times": {"this_property": ["Our DFT code, r²SCAN single point (8 atoms, 90 k-points): 12 s on 4 vCPUs (Intel Xeon).", "Our DFT code, HSE06 single point with band energies (8 atoms, 108 k-points, bands at 4 k-points): 38 s on 16 vCPUs (AMD EPYC).", "Our DFT code, r²SCAN single point with band energies (8 atoms, 250 k-points, bands at 4 k-points): 14 s on 4 vCPUs (Intel Xeon).", "Our DFT code, r²SCAN DFPT Γ-point phonons, permittivity and Born charges with their ground state (8 atoms, 160 k-points, further k-points of its own for the field's response): 16 s on 16 vCPUs (AMD EPYC).", "pydefect, finite-size charge corrections, 9 runs: 2 to 3 s each on 4 vCPUs (AMD EPYC), summing to 24 s.", "Its runs, timed or not, include those on the perfect crystal, and any on an element, but not those behind its hull of competing phases."]}}